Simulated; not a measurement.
{"formula": "TbAu2In", "space_group": "Fm-3m", "property": "Mössbauer parameters", "of": {"nucleus": "197Au"}, "method": {"name": "r²SCAN", "program": "our DFT code", "known_error": "In our tests on ten salts, and no alloy, its splittings missed the measured ones by 0.4 mm/s on average, and by as much where they were small."}, "notes": ["The parameters are for atoms at rest. They are calculated with harder PAW data than usual. Velocities are for the γ ray of 77.3 keV.", "The line was fitted to shifts from −1.47 to +2.45 mm/s, so one outside that range may be further off.", "The values leave out spin–orbit coupling.", "The remaining notes are on the crystal's structure and ground state.", "Tb is calculated as trivalent, with its 4f electrons held in the core, so their moment and levels are left out. Its PAW file is pslibrary's, regenerated with an added f projector that was set by agreement with VASP.", "The ground state's values with spin–orbit coupling are our DFT code's without it, plus the changes that VASP finds in r²SCAN, since our DFT code can't add it with our PAW files that hold 4f electrons in the core."], "values": {"sites": {"Au": {"isomer_shift_mm_per_s": null, "quadrupole_splitting_mm_per_s": 0}}}, "structure": {"cell": {"a": 6.953}, "sites": [["Tb", "4a", 0, 0, 0], ["Au", "8c", 0.25, 0.25, 0.25], ["In", "4b", 0.5, 0.5, 0.5]], "relaxed_in": "r²SCAN", "starting_structure": "a measured one from the Crystallography Open Database"}, "ground_state": {"method": "r²SCAN", "program": "our DFT code", "energy_above_hull_meV_per_atom": 0, "magnetic_order_without_4f_moments": "none"}, "notes_on_the_results": {"notes": ["At Au the isomer shift comes out as +4.81 mm/s.", "By Löwdin's projections, Au's d orbitals hold 9.63 electrons. These counts move charge from anions to cations, so they compare only between sites with like neighbours, and to about 0.03 electron.", "The isomer shift is against a source in Pt, from the density at the nucleus by a straight line that is fitted to the measured shifts of 12 sites. It misses those by nearly a fifth of their range, so the shift isn't given as a value. Any hyperfine field from the 4f moments of Tb is left out."]}, "run_times": {"this_property": ["Our DFT code, r²SCAN single point with electric field gradients, 2 runs (4 atoms, 800 eV cutoff): 22 s (17×17×17 k-mesh) and 35 s (23×23×23 k-mesh) on 4 vCPUs (AMD EPYC).", "Our DFT code, r²SCAN single point (4 atoms, 14×14×14 k-mesh): 8 s on 4 vCPUs (AMD EPYC).", "Together these used 4.3 vCPU-minutes."]}}